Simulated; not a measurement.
{"formula": "CaZn2N2", "space_group": "P-3m1", "property": "lattice thermal conductivity", "of": {"temperature_K": 300}, "method": {"name": "the phonons' Boltzmann equation with three-phonon, four-phonon and isotope scattering, and wave-like tunnelling between branches, on forces from r²SCAN", "program": "The DFT code, phono3py 4.13 and FourPhonon 1.3, with our own scripts for the force constants", "known_error": "In our test of r²SCAN near 300 K on 44 crystals that are bonded in three dimensions, it lay typically 13% above single crystals' measured values and 50% above polycrystals', and one in ten was off by a factor of 2."}, "notes": ["The crystal is taken as perfectly ordered, and any mixing of its elements on one kind of site, as in a solid solution, would usually lower the conductivity, and greatly if their masses differ widely.", "The conductivity is a mean over directions, for the perfect lattice as it is at 0 K, whether or not that survives to this temperature.", "The force constants were fitted to the forces in 114 randomly displaced supercells, with Born charges found by perturbation theory with r²SCAN.", "The strongest bonds set the cubic forces' share, which says little of a loosely held atom.", "The carriers' medians are weighted by the heat that each mode carries, and that of the free path needn't be the product of the other two. These medians follow whichever modes still carry the heat, so more scattering can raise them.", "Branches are counted from the lowest at each wavevector.", "The phonons' mesh has 2,601 wavevectors, and a listed mode's share of the heat is that of all its equivalent wavevectors together. The modes nearest Γ also stand for the longer waves that the mesh misses, so their shares, and those of the lowest frequencies, depend on the mesh.", "Tunnelling between branches is in the conductivity, and is left out of the shares of the heat and of the medians.", "Wavevectors q are in the reciprocal axes of the conventional cell.", "The remaining notes are on the crystal's structure and ground state.", "The gap in r²SCAN is typically 20 to 30% too narrow, by our tests."], "structure": {"cell": {"a": 3.44, "c": 5.977}, "sites": [["Ca", "1a", 0, 0, 0], ["Zn", "2d", "1/3", "2/3", 0.3617], ["N", "2d", "1/3", "2/3", 0.7387]], "relaxed_in": "r²SCAN", "starting_structure": "a calculated one from the Materials Project"}, "values": {"conductivity_W_per_m_K": 9.7, "conductivity_by_axis_W_per_m_K": {"a": 10, "b": 10, "c": 8.2}, "isotopically_pure_conductivity_W_per_m_K": 10, "conductivity_in_100_nm_grains_W_per_m_K": 6.0, "conductivity_by_axis_within_one_100_nm_grain_W_per_m_K": {"a": 6.3, "b": 6.3, "c": 5.4}, "frequency_below_which_heat_is_carried_in_100_nm_grains_cm-1": {"50%": 116, "90%": 249}, "percent_of_heat_by_the_lowest_three_branches_in_100_nm_grains": 60, "lattice_thermal_diffusivity_mm2_per_s": 3.4, "isochoric_heat_capacity_MJ_per_m3_K": 2.82, "heat_carriers": {"median_free_path_nm": 46, "median_speed_km_per_s": 3.7, "median_lifetime_ps": 9.7, "percent_of_heat_capacity_that_carries_half_the_heat": 0.68}, "frequency_below_which_heat_is_carried_cm-1": {"50%": 77, "90%": 210}, "percent_of_heat_by_frequency_cm-1": {"0 to 50": 32, "50 to 100": 30, "100 to 150": 15, "150 to 200": 12, "200 to 250": 5, "250 to 300": 2, "over 300": 4}, "percent_of_heat_by_branch": {"1": 17, "2": 30, "3": 27, "4": 7, "5": 7, "6": 2, "7 to 15": 10}, "modes_that_carry_the_most_heat": [{"branch": 3, "at": "q = (1/17, 0, 0)", "equivalent_wavevectors": 6, "frequency_cm-1": 46, "speed_km_per_s": 6.8, "lifetime_ps": 65, "percent_of_heat": 9.2}, {"branch": 2, "at": "q = (1/17, 0, 0)", "equivalent_wavevectors": 6, "frequency_cm-1": 28, "speed_km_per_s": 4.1, "lifetime_ps": 120, "percent_of_heat": 6.3}, {"branch": 1, "at": "q = (1/17, 0, 0)", "equivalent_wavevectors": 6, "frequency_cm-1": 27, "speed_km_per_s": 4.1, "lifetime_ps": 56, "percent_of_heat": 2.8}, {"branch": 2, "at": "q = (1/17, 0, 1/9)", "equivalent_wavevectors": 6, "frequency_cm-1": 40, "speed_km_per_s": 4.3, "lifetime_ps": 56, "percent_of_heat": 2.7}, {"branch": 3, "at": "q = (0, 1/17, 1/9)", "equivalent_wavevectors": 6, "frequency_cm-1": 63, "speed_km_per_s": 6.8, "lifetime_ps": 19, "percent_of_heat": 2.3}, {"branch": 1, "at": "q = (1/17, 0, 1/9)", "equivalent_wavevectors": 6, "frequency_cm-1": 35, "speed_km_per_s": 3.7, "lifetime_ps": 58, "percent_of_heat": 2.0}, {"branch": 3, "at": "q = (0, 0, 1/9)", "equivalent_wavevectors": 2, "frequency_cm-1": 39, "speed_km_per_s": 6.3, "lifetime_ps": 45, "percent_of_heat": 1.8}, {"branch": 1, "at": "q = (0, 1/17, 1/9)", "equivalent_wavevectors": 6, "frequency_cm-1": 34, "speed_km_per_s": 3.5, "lifetime_ps": 56, "percent_of_heat": 1.8}], "heat_capacity_weighted_anharmonic_linewidth_percent_of_frequency": 2.7, "cubic_forces_at_classical_thermal_displacements_percent_of_harmonic": 19, "four_phonon_percent_of_heat_carrying_phonons_scattering": 7, "tunnelling_percent_of_conductivity": 3}, "ground_state": {"method": "r²SCAN", "program": "dft", "energy_above_hull_meV_per_atom": 0, "magnetic_order": "none"}, "notes_on_the_results": {"notes": ["The conductivity would be 7% higher without four-phonon scattering, and 1% lower in the relaxation-time approximation.", "Our own correction for the longest sound waves, which phono3py's mesh samples poorly, gives 14% of the conductivity.", "The grains' walls are taken to scatter every phonon. The conductivity in grains includes 0.24 W/(m K) of tunnelling, which was calculated again with the walls' scattering added to the modes' widths. The values by axis within one grain include tunnelling.", "By the fitted force constants, the lowest optical mode at Γ is 154 cm⁻¹, moving the atoms mostly perpendicular to c, with 90% of its kinetic energy on Zn; and the lowest mode of the waves that double the cell, at A, is 93 cm⁻¹, moving the atoms mostly perpendicular to c, with 90% of its kinetic energy on Zn and 10% on N. A mode can be low because its atoms are heavy, so these shares needn't show which atom is held most loosely.", "A separate calculation of its harmonic spectrum, by frozen waves, found no imaginary mode at its own wavevectors."]}, "run_times": {"this_property": ["Drawing of randomly displaced supercells: 1 s on 4 vCPUs (Intel Xeon).", "r²SCAN single point, 114 runs: from 7 s (20 atoms, 20 k-points) to 22 s (30 atoms, 18 k-points) on 4 vCPUs (AMD EPYC), summing to 25 min.", "r²SCAN single point, 4 runs (30 atoms): from 10 s (36 k-points) to 14 s (48 k-points) on 16 vCPUs (AMD EPYC), summing to 48 s.", "r²SCAN DFPT permittivity and Born charges with their ground state (5 atoms, 450 k-points, further k-points of its own for the field's response): 35 s on 4 vCPUs (Intel Xeon 6975P-C).", "phono3py and FourPhonon, phonon Boltzmann transport with three-phonon scattering and randomly sampled four-phonon processes, after a fit of force constants to given forces (5 atoms, 2,601 three-phonon q-points): 3.7 min on 16 vCPUs (AMD EPYC).", "Together these used 2.9 vCPU-hours."]}}